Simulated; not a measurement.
{"formula": "CaCuCo2F8", "space_group": "Cmmm", "property": "band gap and magnetic moments under pressure", "method": {"name": "r²SCAN+U (U = 2.3 eV on Co), from cells of slightly less and more volume with the shape and atoms relaxed, at 0 K", "program": "dft", "known_error": "In our tests of r²SCAN on nine mostly stiff crystals without moments, the gap's dE/d ln V was on average 1.0 eV from the measured one and its dE/dP 7 meV per GPa, though a soft crystal's error per GPa can be many times that, and those tests say nothing of a magnet's slopes."}, "notes": ["The remaining notes are on the crystal's structure and ground state.", "r²SCAN+U can choose the wrong magnetic order, or give one to a crystal that really has none."], "caution": "Some of these results are doubtful; see the notes after them.", "values": {"gap_slope_with_pressure_meV_per_GPa": -31.9, "gap_slope_with_log_volume_eV": 2.85, "least_direct_gap_slope_with_log_volume_eV": 2.85, "log_moment_slope_with_log_volume": 0.06, "hydrostatic_bulk_modulus_GPa": 89.5}, "structure": {"cell": {"a": 6.746, "b": 7.016, "c": 6.429}, "sites": [["Ca", "2a", 0, 0, 0], ["Cu", "2d", 0, 0, 0.5], ["Co", "4l", 0, 0.5, 0.2607], ["F", "4i", 0, 0.3211, 0], ["F", "4j", 0, 0.3132, 0.5], ["F", "8o", 0.1975, 0, 0.2778]], "relaxed_in": "r²SCAN+U (U = 2.3 eV on Co)", "starting_structure": "a calculated one from the Alexandria database"}, "ground_state": {"method": "r²SCAN+U", "program": "dft", "energy_above_hull_meV_per_atom": 60, "band_gap_eV": 1.04, "magnetic_order": "antiferromagnetic"}, "notes_on_the_results": {"notes": ["With 2% less and more volume (steps of 0.02 in ln V), and the shape and atoms relaxed, in the same magnetic order, the pressure changes by +1.90 and −1.68 GPa, which is a bulk modulus of 89.5 GPa. Each 1% of volume changes a by 0.37%, b by 0.48% and c by 0.15%.", "The r²SCAN+U gap changes by −56 meV when squeezed and by +58 meV when stretched, so dE/d ln V is 2.85 eV and dE/dP is −31.9 meV per GPa.", "The gap stays direct, so the least direct gap has nearly the same slope.", "The integral of the spin density's size, which is 0.57 μB per atom, changes by −0.13% when squeezed and by +0.13% when stretched, so d ln m/d ln V is 0.06.", "Its elastic constants didn't settle whether the structure is mechanically stable, and these results are for it with its symmetry kept.", "The remaining notes are on the crystal's structure and ground state.", "The crystal has moments on Cu, which has no U, and in our tests on such compounds the gap in r²SCAN+U was typically a third of HSE06's."]}, "run_times": {"this_property": ["r²SCAN+U relaxation in a fixed cell, 6 runs (24 atoms, 128 k-points, spin-polarised): from 22 s (3 steps) to 35 s (4 steps) on 16 vCPUs (AMD EPYC), summing to 2.8 min.", "r²SCAN+U single point with band energies, 3 runs (24 atoms, 128 k-points, bands at 37 k-points, spin-polarised): 23 to 30 s each on 16 vCPUs (AMD EPYC), summing to 77 s.", "Together these used 65 vCPU-minutes."]}}